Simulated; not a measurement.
{"material": "amorphous C₈₇H₁₃ at 2.854 g/cm³", "family": "covalent amorphous films", "design": {"base": "C", "second": "H", "second_percent": 13, "third": null, "third_percent": 0, "fourth": null, "fourth_percent": 0, "packing": 89}, "nominal_atomic_percent": {"C": 87.0, "H": 13.0}, "method": "One cell of this glass, which learned potentials quenched from the melt and DFT then relaxed. One cell's values scatter about the glass's. Springs hindered gas molecules from forming while it was hot, and where there is Si they also hinder any O from bonding to C or H. The density is an input. So fast a quench leaves far more dangling bonds than a real film has, and the composition may really crystallise or unmix. VASP then calculated the cells in r²SCAN+rVV10 at one k-point, without spin. A cell counts as relaxed if no force is over 0.15 eV/Å. A learned potential proposes how the ions follow a strain or a field, and directions in which it slides are pinned. That can leave one cell's modulus a fifth too high. The moduli are Voigt's averages, an upper bound. Neighbours are counted within 0.4 Å of the sum of their covalent radii but not across four-membered rings, and their means are over the atoms other than hydrogen. The mean bond length averages each kind of bond's median, and leaves out bonds to hydrogen. The formation energy is from the elements' crystals and molecules, whose runs had their own cutoff and k-meshes, with no correction. The electrons' responses are plain r²SCAN's. The spectrum is of independent electrons on a finer mesh, with the empty bands raised by HSE06's shift. The index is at 633 nm, from ε∞ in a finite field, with that spectrum's dispersion. A defect's absorption can pull a cell's index below √ε∞.", "check_against_measurements": {"summary": "Against measurements on deposited films, at their measured densities, this method's mean error, and its root-mean-square error in a change, were: Young's modulus 15% high and 31% (9 cases, and 4 with no value); index 31% high and 76% (10 cases, and 7 with no value); dielectric constant κ 4% low and 23% (13 cases, and 1 with no value). Over amorphous materials of all sorts, they were 1% high and 2% for 50 bond lengths, and 1% high and 13% for 53 coordination numbers. The index did no better than predicting no change. No formation energy or thermal conductivity was compared.", "properties": {"Young's modulus": {"bar": "missed, with an error in a change of 31%, against a bar of 22% and 143% for predicting no change", "least_change_taken_as_resolved": "37%"}, "dielectric constant κ": {"bar": "missed, with an error in a change of 23%, against a bar of 15% and 40% for predicting no change", "least_change_taken_as_resolved": "27%"}, "mean bond length": {"bar": "missed, with an error in a change of 2.7% among films, against a bar of 2% and 22% for predicting no change", "least_change_taken_as_resolved": "4%"}, "mean coordination number": {"bar": "missed, with an error in a change of 13% (15% among films), against a bar of 10% and 69% for predicting no change", "least_change_taken_as_resolved": "17%"}}, "failed": {"refractive index": "an error in a change of 76%, against a bar of 3.5% and 18% for predicting no change"}}, "atoms_in_the_cell": {"C": 94, "H": 14}, "density_g_per_cm3": 2.854, "youngs_modulus_gpa": 586.507, "mean_coordination": 3.596, "mean_bond_length_angstrom": 1.515, "formation_energy_ev_per_atom": 0.449, "pressure_gpa": 8.307, "bulk_modulus_gpa": 292.646, "shear_modulus_gpa": 251.509, "failures": [], "structure_from_the_learned_potential": {"cubic_cell_side_angstrom": 8.729, "positions_angstrom": {"C": [[3.263, 2.066, 8.173], [6.446, 5.383, 3.725], [1.676, 4.432, 1.199], [5.971, 1.033, 5.808], [6.387, 6.123, 0.339], [8.078, 5.429, 5.683], [5.738, 6.797, 3.322], [1.746, 0.194, 4.338], [7.299, 1.11, 1.66], [5.712, 7.045, 8.164], [7.353, 4.723, 2.617], [5.403, 5.138, 0.967], [4.72, 8.551, 1.176], [1.075, 1.069, 3.261], [0.754, 1.254, 7.113], [6.283, 4.122, 1.676], [3.058, 4.582, 2.126], [5.38, 3.202, 2.397], [7.526, 2.131, 2.94], [1.082, 0.444, 1.838], [2.273, 4.355, 8.455], [0.096, 6.703, 3.01], [0.404, 5.344, 0.861], [8.146, 6.254, 6.926], [3.598, 1.607, 5.157], [6.668, 8.083, 7.671], [1.779, 7.776, 6.565], [0.773, 6.78, 0.161], [6.15, 0.223, 4.497], [4.953, 3.236, 5.998], [5.59, 0.372, 7.189], [5.506, 7.612, 4.673], [2.484, 4.603, 3.485], [4.823, 4.561, 8.44], [8.314, 8.382, 5.567], [2.597, 5.679, 4.451], [1.086, 8.201, 5.297], [8.369, 3.543, 2.908], [7.301, 2.981, 6.752], [3.464, 6.51, 0.447], [1.809, 2.374, 2.894], [3.598, 0.013, 1.904], [5.921, 4.898, 7.358], [7.142, 3.404, 0.674], [8.481, 3.399, 7.506], [2.759, 2.833, 5.19], [0.468, 3.789, 4.185], [7.947, 7.933, 2.976], [7.374, 7.46, 6.488], [3.403, 5.166, 5.646], [3.4, 7.484, 6.418], [4.846, 1.916, 5.583], [2.136, 7.202, 0.744], [5.441, 0.898, 3.262], [3.925, 3.247, 2.251], [5.355, 6.195, 6.873], [1.821, 0.368, 7.248], [3.242, 2.144, 2.606], [0.884, 2.567, 7.602], [4.099, 8.473, 7.447], [8.183, 7.714, 0.543], [8.409, 8.726, 1.647], [3.525, 6.682, 3.97], [3.509, 5.34, 8.165], [0.871, 6.651, 7.359], [5.989, 0.17, 1.984], [6.958, 5.721, 5.027], [8.186, 5.803, 1.958], [7.248, 6.789, 1.26], [3.832, 6.057, 6.723], [2.256, 8.284, 1.536], [0.926, 3.225, 1.9], [7.21, 5.393, 8.012], [4.079, 5.718, 1.704], [6.113, 3.739, 6.554], [3.721, 3.859, 5.676], [8.075, 4.354, 8.6], [4.491, 7.659, 0.001], [6.203, 6.78, 5.728], [7.3, 2.066, 0.563], [3.876, 0.848, 3.086], [6.028, 2.247, 3.097], [0.32, 4.519, 5.302], [7.692, 0.059, 4.221], [2.223, 2.931, 8.091], [3.064, 0.782, 7.676], [8.381, 1.344, 3.842], [3.253, 0.362, 4.422], [8.338, 0.89, 6.4], [4.358, 6.493, 2.918], [3.928, 7.756, 4.923], [6.625, 7.562, 2.386], [1.896, 3.355, 3.995], [7.252, 1.695, 6.26]], "H": [[1.651, 6.106, 4.776], [8.594, 1.95, 4.704], [1.464, 5.805, 7.096], [4.591, 3.478, 8.475], [1.285, 1.223, 1.109], [5.533, 1.241, 7.854], [1.187, 4.488, 5.931], [0.076, 6.239, 3.968], [2.027, 2.669, 5.978], [1.463, 4.712, 7.868], [0.528, 2.619, 1.118], [5.605, 4.702, 3.878], [7.819, 1.652, 8.467], [1.126, 6.929, 2.787]]}}, "structure_relaxed_by_dft": {"cubic_cell_side_angstrom": 8.729, "positions_angstrom": {"C": [[3.275, 2.055, 8.166], [6.443, 5.381, 3.72], [1.673, 4.426, 1.206], [5.964, 1.035, 5.806], [6.392, 6.14, 0.344], [8.079, 5.419, 5.69], [5.738, 6.798, 3.329], [1.745, 0.181, 4.329], [7.298, 1.114, 1.654], [5.711, 7.054, 8.161], [7.358, 4.729, 2.617], [5.412, 5.154, 0.974], [4.723, 8.558, 1.17], [1.078, 1.063, 3.262], [0.752, 1.254, 7.112], [6.297, 4.132, 1.674], [3.071, 4.575, 2.136], [5.392, 3.206, 2.397], [7.535, 2.135, 2.936], [1.092, 0.443, 1.841], [2.284, 4.347, 8.466], [0.092, 6.704, 3.014], [0.401, 5.342, 0.856], [8.144, 6.255, 6.933], [3.592, 1.618, 5.141], [6.66, 8.093, 7.654], [1.782, 7.774, 6.556], [0.778, 6.767, 0.159], [6.147, 0.219, 4.5], [4.937, 3.24, 6.02], [5.584, 0.375, 7.183], [5.504, 7.609, 4.674], [2.459, 4.606, 3.496], [4.841, 4.57, 8.449], [8.308, 8.375, 5.565], [2.557, 5.694, 4.462], [1.082, 8.187, 5.286], [8.376, 3.547, 2.907], [7.294, 2.979, 6.76], [3.474, 6.516, 0.443], [1.812, 2.37, 2.898], [3.609, 8.725, 1.907], [5.923, 4.905, 7.369], [7.155, 3.415, 0.658], [8.481, 3.407, 7.493], [2.742, 2.836, 5.186], [0.476, 3.798, 4.169], [7.944, 7.938, 2.982], [7.372, 7.454, 6.473], [3.381, 5.171, 5.641], [3.405, 7.487, 6.415], [4.838, 1.927, 5.574], [2.137, 7.191, 0.741], [5.449, 0.896, 3.263], [3.927, 3.244, 2.245], [5.359, 6.195, 6.874], [1.831, 0.379, 7.213], [3.25, 2.151, 2.625], [0.892, 2.559, 7.613], [4.103, 8.469, 7.434], [8.196, 7.719, 0.551], [8.413, 0.005, 1.653], [3.506, 6.684, 3.978], [3.518, 5.349, 8.165], [0.875, 6.65, 7.354], [5.995, 0.171, 1.983], [6.944, 5.702, 5.032], [8.185, 5.81, 1.957], [7.251, 6.799, 1.263], [3.84, 6.063, 6.724], [2.258, 8.271, 1.536], [0.932, 3.221, 1.897], [7.218, 5.41, 8.013], [4.09, 5.718, 1.715], [6.107, 3.743, 6.559], [3.708, 3.867, 5.661], [8.079, 4.366, 8.596], [4.483, 7.66, 8.721], [6.204, 6.773, 5.726], [7.313, 2.072, 0.556], [3.881, 0.842, 3.088], [6.038, 2.25, 3.096], [0.303, 4.484, 5.327], [7.689, 0.064, 4.226], [2.224, 2.924, 8.092], [3.067, 0.787, 7.646], [8.385, 1.346, 3.846], [3.253, 0.355, 4.421], [8.329, 0.881, 6.415], [4.356, 6.479, 2.935], [3.93, 7.755, 4.925], [6.623, 7.564, 2.389], [1.895, 3.346, 4.007], [7.242, 1.689, 6.272]], "H": [[1.604, 6.124, 4.757], [8.602, 1.955, 4.706], [1.477, 5.808, 7.08], [4.629, 3.493, 8.502], [1.294, 1.225, 1.109], [5.512, 1.24, 7.864], [1.172, 4.46, 5.963], [0.072, 6.24, 3.975], [2.022, 2.692, 5.999], [1.475, 4.723, 7.886], [0.537, 2.613, 1.107], [5.605, 4.691, 3.874], [7.852, 1.651, 8.467], [1.125, 6.931, 2.801]]}}, "run_times": ["melt and quenches on learned NEPs in LAMMPS, and an anneal on PET-MAD-S 1.6, 6 runs (108 to 109 atoms): 5,824 to 6,145 s each on 4 vCPUs (AMD EPYC).", "r²SCAN+rVV10 relaxation in VASP, 6 runs (108 to 109 atoms): 216 to 2,409 s each on 16 vCPUs (AMD EPYC, Intel Xeon).", "r²SCAN response to a field in VASP, 2 runs (108 to 109 atoms): 580 to 653 s each on 16 vCPUs (AMD EPYC, Intel Xeon).", "r²SCAN+rVV10 force constants in VASP, 2 runs (108 to 109 atoms): 316 to 394 s each on 16 vCPUs (Intel Xeon).", "r²SCAN+rVV10 elastic constants in VASP, 6 runs (108 to 109 atoms): 482 to 1,308 s each on 16 vCPUs (AMD EPYC, Intel Xeon).", "HSE06 levels in VASP, 4 runs (108 to 109 atoms): 65 to 335 s each on 16 vCPUs (AMD EPYC, Intel Xeon).", "r²SCAN optical spectrum in VASP, 4 runs (108 to 109 atoms): 216 to 392 s each on 16 vCPUs (AMD EPYC, Intel Xeon).", "r²SCAN response to a field in VASP, with no result, 2 runs: 39 to 65 s each on 16 vCPUs (AMD EPYC, Intel Xeon)."]}